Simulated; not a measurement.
{"formula": "Ca2MnAsO6", "space_group": "P2_1/m", "property": "magnetic ground state among collinear orders", "method": {"name": "r²SCAN+U (U = 1.7 eV on Mn)", "program": "dft", "known_error": "On oxides and halides with a U in our tests, it told rightly whether a magnet has a net moment or is an antiferromagnet in 158 of 184, missed measured ordered moments by 0.3 μB on average, and gave an order to 10 of 11 that really have none. Its competing phases and elements may have used any of our builds. Put on one zero, their energies agreed within 0.13 meV per atom in nine of ten, but about one magnetic run in fifty ended in another state."}, "notes": ["The moments are spins alone, and a site's is that within a sphere whose radius is about 0.4 of its atom's shortest bond.", "A label such as O4 counts that element's sites, in the structure's order.", "In our tests on oxides, the gap in r²SCAN with a U missed measured ones by 0.5 eV on average, and was about as often too wide as too narrow."], "caution": "Some of these results are doubtful; see the notes after them.", "structure": {"cell": {"a": 5.401, "b": 7.392, "c": 5.418, "beta": 93.32}, "sites": [["Ca", "2e", 0.0154, 0.25, 0.5419], ["Ca", "2e", 0.503, 0.25, 0.0399], ["Mn", "2a", 0, 0, 0], ["As", "2d", 0.5, 0, 0.5], ["O", "2e", 0.5876, 0.25, 0.4774], ["O", "2e", 0.9335, 0.25, 0.9768], ["O", "4f", 0.2192, 0.0421, 0.2968], ["O", "4f", 0.3196, 0.0395, 0.7619]], "relaxed_in": "r²SCAN+U (U = 1.7 eV on Mn)", "starting_structure": "a calculated one from the Open Quantum Materials Database"}, "values": {"magnetic_order": "antiferromagnetic", "kind_of_order_is_decided_in_this_method": true, "net_moment_μB_per_formula_unit": 0.0, "site_moments_μB": {"Mn": [3.25, -3.25], "O4": [0.03, -0.03]}, "list_of_orders": [{"order": "the ground state's order (spins opposed in all of the Mn–Mn pairs at 3.70 Å and all at 5.41 Å)", "energy_meV_per_magnetic_atom": -18.8}, {"order": "spins opposed in all of the Mn–Mn pairs at 3.70 Å and half at 5.41 Å", "energy_meV_per_magnetic_atom": -17.4}, {"order": "spins opposed in all of the Mn–Mn pairs at 3.70 Å and none at 5.41 Å", "energy_meV_per_magnetic_atom": -13.8}, {"order": "spins opposed in half of the Mn–Mn pairs at 3.70 Å and all at 5.41 Å", "energy_meV_per_magnetic_atom": -9.7}, {"order": "parallel spins", "energy_meV_per_magnetic_atom": 0}]}, "ground_state": {"method": "r²SCAN+U", "program": "dft", "energy_above_hull_meV_per_atom": 95}, "notes_on_the_results": {"notes": ["By their coarse meshes of k-points, the list's energies can be several meV off.", "Spins are opposed in all of the Mn–Mn pairs at 3.70 Å. The pairs that O bridges at over 140° are Mn–O–Mn at 3.70 Å (157°), all opposed.", "This is the lowest state found from 12 collinear starts. The list's distances and energies, per Mn, are from rougher runs with fewer k-points, on the structure relaxed from parallel spins. With the two compared states relaxed and with the full k-points, this state lies 21 meV per Mn below parallel spins. The list leaves out further states, from −8.5 up.", "The electrons with a U may settle in several states, and this is the lowest that a search found in this cell."]}}